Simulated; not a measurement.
{"formula": "CuAuTe2", "space_group": "C2/m", "property": "optical response and colour of a metal", "method": {"name": "r²SCAN+rVV10", "program": "dft", "known_error": "In our tests on 21 metals, its reflectance near 633 nm missed the measured one by 4 percentage points in the median, but by 19 to 28 in copper, TiN and AuAl₂, and in an earlier test by 38 in VN."}, "notes": ["The spectrum is that of independent particles, without local fields or spin–orbit coupling. The free electrons' damping isn't calculated, but taken as 0.1 eV. The transitions between bands are smeared by 0.1 eV, and their lifetimes, which would smooth peaks and dips, are left out.", "A reflectance is a flat surface's at normal incidence, and the colour is that of its mirror reflection in daylight. They and ε are means over polarisations. The film is free-standing and has that mean ε, and the sunlight is AM1.5G. The sphere is far smaller than the wavelength, and a value for a range is a mean over photon energy.", "The lowest plasmon is taken as the first energy at which ε₁ rises through zero with an ε₂ under 2, or under 5 if that zero is sharp. The strongest peak of energy loss can lie far higher. Over 8 eV ε₁ often grazes zero, so the plasmon can be many eV wide, and another zero could have counted. Its energy hasn't been tested against measurement."], "values": {"unscreened_plasma_energy_of_free_electrons_eV": 4.24, "least_unscreened_plasma_energy_over_polarisations_eV": 2.32, "polarisation_of_plasmon_and_onset": "in the direction in which the crystal conducts best", "lowest_plasmon_eV": 15.49, "interband_onset_eV": null, "reflectance_percent": {"450 nm": 44, "550 nm": 57, "633 nm": 57, "650 nm": 56}, "permittivity_at_633_nm": {"ε1": -0.67, "ε2": 21}, "interband_ε2": {"0.5 eV": 17, "0.75 eV": 36, "1 eV": 21, "1.25 eV": 16, "1.5 eV": 17, "2 eV": 20, "3 eV": 8.2, "5 eV": 9.2}, "plasmonic_quality_−ε1/ε2_at_633_nm": 0.03, "colour_CIELAB": {"L*": 79, "a*": -2, "b*": 12, "C*": 12}, "sunlight_absorbed_by_an_opaque_piece_percent": 46, "daylight_through_a_10_nm_film_percent": 31, "width_of_hyperbolic_range_eV": 0.0, "absorption_of_a_small_sphere_in_water_um2_per_um3": {"400 to 700 nm": 20, "700 to 1350 nm": 4.6}, "mean_interband_ε2_from_800_to_2500_nm": 23}, "structure": {"cell": {"a": 7.818, "b": 3.899, "c": 6.645, "beta": 109.59}, "sites": [["Cu", "2a", 0, 0, 0], ["Au", "2d", 0, 0.5, 0.5], ["Te", "4i", 0.322, 0, 0.7734]], "relaxed_in": "r²SCAN+rVV10", "starting_structure": "a calculated one from the Alexandria database"}, "ground_state": {"method": "r²SCAN+rVV10", "program": "dft", "energy_above_hull_meV_per_atom": 51, "magnetic_order": "none"}, "notes_on_the_results": {"notes": ["The free electrons' plasma energy is 4.24 eV (5.0 along b, 4.8 at 50° from c and 2.3 at 30° from a). The plasmon is given for light polarised in the direction in which the crystal conducts best. That polarisation's ε₁ first rises through zero at 2.88 eV, but with an ε₂ of 5.2 that is too damped to count as a plasmon. The lowest zero that is sharp, or has little loss, is the plasmon at 15.49 eV.", "Up to 8 eV, the mean ε₂ of the transitions between bands has local peaks of 36 at 0.8 eV, 21 at 1.8 eV and 12 at 4.0 eV. For light polarised in the direction in which the crystal conducts best, the ε₂ of the transitions between bands is already over 1 at 0.3 eV, the lowest energy that is looked at, so no onset is given. A clear window, in which it stays under 1 just above the plasmon, is looked for only where the plasmon lies under 5 eV.", "At 633 nm, by axis, ε is −7.4 + 14i along b, −7.4 + 32i at 53° from c and 13 + 16i at 33° from a. Depending on the polarisation, the reflectance runs from 44 to 65%, a contrast of 21 points.", "The absorption of a small sphere of it in water has no strong, clear peak between 0.5 and 5 eV, but rises to 57 μm² per μm³ by 5 eV. The sphere's plasmon needs ε₁ near −3.5 and a small ε₂.", "From 0.51 eV to 5.16 eV, ε₁ is negative for one polarisation and positive for another. But to count as hyperbolic it has to be larger in size than ε₂ in both, and no such range is 0.05 eV wide. Within that stretch it comes nearest at 1.04 eV, where ε is −23 + 26i along b and 13 + 3.9i at 34° from a.", "r²SCAN+rVV10 puts the filled d bands of Cu and Au too high, so any transitions from them begin too low, in a true metal by some tenths of an eV."]}, "run_times": {"this_property": ["r²SCAN+rVV10 single point with independent-particle optics (4 atoms, 756 k-points, 64 bands, k·p interpolation between the k-points): 85 s on 4 vCPUs (Intel Xeon)."]}}